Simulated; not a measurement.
{"formula": "Cu3PS4", "space_group": "Pmn2_1", "property": "relaxed structure and ground state", "method": {"name": "PBE", "program": "dft", "in_general": "The crystal is relaxed with density functional theory in a plane-wave PAW code, using PBE, a GGA functional, with spin. DFT starts from a learned potential's guess (PET-MAD or PET-OMat) where that lies near the starting structure, and from the starting structure too where the guess goes far. A few collinear magnetic orders are tried wherever a moment survives, and the relaxation keeps the starting symmetry unless such an order lowers it. All this is at 0 K, for perfectly ordered crystals, without zero-point energy, spin–orbit coupling, a Hubbard U or long-range dispersion forces."}, "values": {"volume_Å3_per_atom": 17.61, "density_g_per_cm3": 4.12, "formation_energy_eV_per_atom": -0.279, "band_gap_eV": 0.93, "least_direct_gap_eV": 0.94, "magnetic_order": "none"}, "structure": {"cell": {"a": 7.29, "b": 6.35, "c": 6.086}, "sites": [["Cu", "2a", 0, 0.1509, 0], ["Cu", "4b", 0.247, 0.3249, 0.4925], ["P", "2a", 0, 0.8257, 0.5025], ["S", "2a", 0, 0.1363, 0.6229], ["S", "2a", 0, 0.8212, 0.1565], ["S", "4b", 0.2377, 0.6678, 0.618]], "relaxed_in": "PBE", "starting_structure": "a measured one from the Crystallography Open Database", "before_relaxation": {"space_group": "Pmn2_1", "cell": {"a": 7.282, "b": 6.339, "c": 6.075}, "sites": [["Cu", "2a", 0, 0.1475, 0], ["Cu", "4b", 0.2456, 0.3216, 0.489], ["P", "2a", 0, 0.8234, 0.5016], ["S", "2a", 0, 0.1281, 0.6193], ["S", "2a", 0, 0.8175, 0.1601], ["S", "4b", 0.233, 0.668, 0.6119]]}}, "measured": ["Measured at an unlisted temperature: a = 7.282 Å, b = 6.339 Å and c = 6.075 Å (Zeitschrift für Kristallographie 217, 51, 2002; COD 8104123). The relaxed volume is 0.5% larger. In the measured cell, the relaxed fractional coordinates put every atom within 0.06 Å of its measured place."], "notes_on_the_results": {"notes": ["Relaxed Cu₃PS₄: space group Pmn2_1, 16 atoms in the primitive cell, 17.61 Å³ per atom, 4.12 g/cm³", "Neighbours: Cu1 has 4 S (2 at 2.30 and 2 at 2.34 Å) [CuS₄ tetrahedron]. Cu2 has 4 S at 2.28 to 2.31 Å [CuS₄ tetrahedron, angles 105 to 114°]. P has 4 S (1 at 2.10, 1 at 2.11 and 2 at 2.12 Å). S1 has 1 P at 2.10 Å and 3 Cu at 2.30 Å. S2 has 1 P at 2.11 Å and 3 Cu (2 at 2.29 and 1 at 2.30 Å). S3 has 1 P at 2.12 Å and 3 Cu (1 at 2.28, 1 at 2.31 and 1 at 2.34 Å). The shortest Cu–Cu distance is 3.54 Å.", "Formation energy: −0.279 eV per atom, from fcc Cu (space group Fm-3m), black P (space group Cmce; measured enthalpies usually start from red P or else from white P, which lies higher) and orthorhombic S₈ (space group Fddd).", "Magnetism: no moments survive from a start with parallel spins.", "Band gap (PBE): 0.93 eV, indirect, from the zone-boundary point k = (0, 0.5, 0) to Γ. The least direct gap is 0.94 eV, at Γ. Here k is in the reciprocal axes of the conventional cell."]}, "run_times": {"this_calculation": ["PBE single point, 3 runs (16 atoms): from 16 s (36 k-points, spin-polarised) to 42 s (150 k-points) on 4 vCPUs, summing to 98 s.", "PBE relaxation, 2 runs (16 atoms): 22 s (36 k-points, 5 steps) and 31 s (72 k-points, 3 steps) on 4 vCPUs.", "PBE single point with band energies (16 atoms, 96 k-points, bands at 114 k-points): 12 s on 16 vCPUs (AMD EPYC).", "PBE single point with band energies (16 atoms, 96 k-points, bands at 8 k-points): 24 s on 4 vCPUs (Intel Xeon).", "Together these used 15 vCPU-minutes."]}}